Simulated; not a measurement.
{"formula": "Mg2Ir", "space_group": "I4/mmm", "property": "orbital make-up of the electronic states", "method": {"name": "r²SCAN, with Löwdin's projections of the states", "program": "our DFT code", "known_error": "In our tests on 61 crystals, our DFT code and VASP agreed within 0.05 eV on a centre and 1 point on a share nine times in ten, but another choice of orbitals often changes a share by 10 to 60% of itself, and typically moves a centre by 0.1 eV, or by 0.3 for an early metal's d and 0.7 for a metal's p."}, "notes": ["Our DFT code projects the states on free atoms' orbitals, made orthogonal by Löwdin's method, and our own script averages over energy, so counts and shares are approximate.", "A shell's centre is the mean energy of the middle 80% of its filled states, over all its element's atoms, and its marks are the means around their 10% and 90% points. Its count includes its share of the bonds, so a formally empty shell has one too.", "Energies are from the Fermi level, and states are counted down to −12 eV. A shell may have gaps between its marks, so its centre is a mean and needn't be a level. Weight in a distant band can pull a mark far out, and the centre too.", "Densities of states are of both spins, and are converged to about 5%, except beside narrow peaks and in dips. Those at the Fermi level are averaged over about 0.1 eV, so beside a steep edge they take in its tail.", "These states are calculated without spin–orbit coupling, which would split Ir 5d."], "caution": "Some of these results are doubtful; see the notes after them.", "values": {"filled_shells": {"Ir 5d": {"electrons_per_atom": 8.7, "centre_eV": -2.23, "lower_mark_eV": -3.8, "upper_mark_eV": -1.0}}, "states_at_the_fermi_level_per_eV_per_atom": 0.29, "mean_states_per_eV_per_atom_in_ranges_from_the_fermi_level": {"−1.5 to 0 eV": 0.69, "−0.3 to 0 eV": 0.32, "0 to 0.3 eV": 0.26, "0 to 1.5 eV": 0.3}, "shares_at_the_fermi_level_percent": {"Ir 5d": 29, "the rest": 71}, "states_at_the_fermi_level_per_eV_per_atom_of_its_element": {"Ir 5d": 0.25}}, "structure": {"cell": {"a": 3.216, "c": 9.579}, "sites": [["Mg", "4e", 0, 0, 0.3529], ["Ir", "2a", 0, 0, 0]], "relaxed_in": "r²SCAN", "starting_structure": "a calculated one, made by putting other elements into a structure from the Materials Project or the Crystallography Open Database and relaxing it with the learned potential PET-OMat"}, "ground_state": {"method": "r²SCAN", "program": "our DFT code", "energy_above_hull_meV_per_atom": 16, "magnetic_order": "none"}, "notes_on_the_results": {"notes": ["Within 1.5 eV of the Fermi level the density of states, per eV and atom and averaged over about 0.1 eV, is highest (1.27) at −1.25 eV. Within 1.5 eV of the Fermi level it is lowest (0.18) at +0.80 eV.", "The rest of the states lies in shells that aren't named, such as most elements' outer s, or in no orbital, as between the atoms. At the Fermi level it is so large that the named shells are a poor description. Most metals' empty p shells aren't projected on, so their neighbours' counts and shares take in part of that weight."]}, "run_times": {"this_property": ["Our DFT code, r²SCAN single point with density of states (3 atoms, 12×12×12 k-mesh, 21×21×21 k-mesh for the density of states): 14 s on 4 vCPUs (AMD EPYC)."]}}